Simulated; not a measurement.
{"formula": "NaAgS5", "space_group": "P2/c", "property": "electric field gradients and quadrupole couplings", "method": {"name": "r²SCAN+rVV10", "program": "dft", "known_error": "In our tests on 74 crystals, 83 quadrupole couplings of various elements lay typically 10% from the measured ones, and within 25% four times in five, though small ones can be far off."}, "notes": ["The gradients are for atoms at rest. Vzz is the tensor's principal value of largest size. A coupling is the size of eQVzz/h, for the isotope's tabulated quadrupole moment Q (Stone, IAEA, INDC(NDS)-0833, 2021). A site's number counts its element's sites in the structure's order.", "The remaining notes are on the crystal's structure and ground state.", "r²SCAN+rVV10 puts Cu's and Ag's filled d levels too high, so such a compound's gap is typically 0.6 to 1.1 eV too narrow, and can close."], "values": {"sites": {"Na": {"Vzz_1e21_V_per_m2": 1.11, "asymmetry": 0.19, "Vzz_axis": "towards a neighbouring S", "isotope": "23Na", "quadrupole_coupling_size_MHz": 2.78, "highest_NQR_line_MHz": 1.4}, "Ag": {"Vzz_1e21_V_per_m2": -19.7, "asymmetry": 0.47}, "S1": {"Vzz_1e21_V_per_m2": -26.0, "asymmetry": 0.51, "isotope": "33S", "quadrupole_coupling_size_MHz": 43.6, "highest_NQR_line_MHz": 22.7}, "S2": {"Vzz_1e21_V_per_m2": 25.4, "asymmetry": 0.33, "isotope": "33S", "quadrupole_coupling_size_MHz": 42.6, "highest_NQR_line_MHz": 21.7}, "S3": {"Vzz_1e21_V_per_m2": -26.2, "asymmetry": 0.59, "isotope": "33S", "quadrupole_coupling_size_MHz": 44.0, "highest_NQR_line_MHz": 23.2}}}, "structure": {"cell": {"a": 8.542, "b": 4.35, "c": 10.455, "beta": 123.36}, "sites": [["Na", "2e", 0, 0.2079, 0.25], ["Ag", "2b", 0.5, 0.5, 0], ["S", "2f", 0.5, 0.8855, 0.25], ["S", "4g", 0.2077, 0.2818, 0.9385], ["S", "4g", 0.2683, 0.1656, 0.1528]], "relaxed_in": "r²SCAN+rVV10", "starting_structure": "a calculated one from the Alexandria database"}, "ground_state": {"method": "r²SCAN+rVV10", "program": "dft", "energy_above_hull_meV_per_atom": 60, "magnetic_order": "none"}, "run_times": {"this_property": ["r²SCAN+rVV10 single point with electric field gradients (14 atoms, 120 k-points): 5 s on 16 vCPUs (AMD EPYC)."]}}